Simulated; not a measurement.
{"formula": "Zr5SiBi3", "space_group": "P6_3/mcm", "property": "plasma frequency and Fermi velocity", "method": {"name": "r²SCAN", "program": "The DFT code and BoltzTraP2 26.3.1", "known_error": "In our tests on 28 metals, its plasma frequencies missed the measured ones by 13% in the median and were mostly too high, most of all in the magnets Fe and FeSn, at 1.7 and 2.6 times the measured."}, "notes": ["BoltzTraP2 interpolated the bands from 2093 irreducible k-points. The sums over the Fermi surface are at 300 K, without spin–orbit coupling. The plasma frequency is Drude's, unscreened. All electrons are taken to have one mean free path λ, which isn't calculated. Correlations that make electrons heavier are left out."], "values": {"plasma_frequency_eV": 2.35, "rms_fermi_velocity_1e5_m_per_s": 3.18, "resistivity_times_mean_free_path_1e-16_ohm_m2": 31.8, "lowest_plasma_frequency_eV": 1.95, "highest_plasma_frequency_eV": 2.98, "resistivity_times_mean_free_path_along_best_axis_1e-16_ohm_m2": 20.7, "resistivity_times_mean_free_path_along_worst_axis_1e-16_ohm_m2": 43.6}, "structure": {"cell": {"a": 8.806, "c": 5.93}, "sites": [["Zr", "4d", "1/3", "2/3", 0], ["Zr", "6g", 0.2553, 0, 0.25], ["Si", "2b", 0, 0, 0], ["Bi", "6g", 0.6049, 0, 0.25]], "relaxed_in": "r²SCAN", "starting_structure": "a calculated one from the Open Quantum Materials Database"}, "ground_state": {"method": "r²SCAN", "program": "dft", "energy_above_hull_meV_per_atom": 9, "magnetic_order": "none"}, "notes_on_the_results": {"notes": ["The plasma frequency is 1.95 eV in the ab plane and 2.98 along c, with a root mean square of 2.35. On their own k-mesh, these sums have 0.46 states per eV and atom at the Fermi level.", "The resistivity times λ is 43.6 × 10⁻¹⁶ Ω m² in the ab plane and 20.7 along c, with a harmonic mean of 31.8."]}, "run_times": {"this_property": ["r²SCAN single point with band energies, 12 runs (18 atoms, 175 k-points): from 10 s (bands at 30 k-points) to 82 s (bands at 1,047 k-points) on 16 vCPUs (AMD EPYC), summing to 9.5 min.", "BoltzTraP2, band interpolation and Boltzmann transport, 6 runs (18 atoms): from 2 s (9 bands, 30 irreducible k-points) to 51 s (9 bands, 2,093 irreducible k-points) on 4 vCPUs (AMD EPYC), summing to 74 s.", "Together these used 2.6 vCPU-hours."]}}